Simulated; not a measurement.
{"formula": "Sc3GaS", "space_group": "Pnma", "property": "magnetic ground state among collinear orders", "method": {"name": "r²SCAN", "program": "dft", "known_error": "On metals with no moment on V to Ni or in an f shell in our tests, it told rightly whether a magnet has a net moment or is an antiferromagnet in 4 of 7, gave moments to 7 of 18 that have no magnetic order, and made weak magnets' moments several times too large. Its competing phases and elements may have used any of our builds. Put on one zero, their energies agreed within 0.13 meV per atom in nine of ten, but about one magnetic run in fifty ended in another state."}, "notes": ["The moments are spins alone, and a site's is that within a sphere whose radius is about 0.4 of its atom's shortest bond.", "A label such as Sc1 counts that element's sites, in the structure's order."], "caution": "Some of these results are doubtful; see the notes after them.", "structure": {"cell": {"a": 8.143, "b": 3.625, "c": 13.462}, "sites": [["Sc", "4c", 0.0306, 0.25, 0.115], ["Sc", "4c", 0.1598, 0.25, 0.5168], ["Sc", "4c", 0.2992, 0.25, 0.7803], ["Ga", "4c", 0.4278, 0.25, 0.1743], ["S", "4c", 0.1635, 0.25, 0.945]], "relaxed_in": "r²SCAN", "starting_structure": "a calculated one from the Alexandria database"}, "values": {"magnetic_order": "antiferromagnetic", "kind_of_order_is_decided_in_this_method": false, "net_moment_μB_per_formula_unit": 0.0, "site_moments_μB": {"Sc1": [0.15, -0.15], "Sc2": [0.04, -0.04], "Sc3": [0.14, -0.14]}, "list_of_orders": [{"order": "the ground state's order (spins opposed in half of the Sc1–Sc1 pairs at 3.62 Å)", "energy_meV_per_magnetic_atom": -1.0}, {"order": "parallel spins (0.1 μB on Sc)", "energy_meV_per_magnetic_atom": 0}, {"order": "no moments", "energy_meV_per_magnetic_atom": 10.3}]}, "ground_state": {"method": "r²SCAN", "program": "dft", "energy_above_hull_meV_per_atom": 24}, "notes_on_the_results": {"notes": ["By their coarse meshes of k-points, the list's energies can be several meV off.", "The magnetic order is undecided, since the lowest states are too close to rank with confidence. One of them has a net moment of 0.7 μB per formula unit, and the values are for another. Spins are parallel out to 3.53 Å, and opposed in half of the Sc1–Sc1 pairs at 3.62 Å and in none of the Sc3–Sc3 pairs at 3.62 Å. The pairs that S bridges at over 140° are Sc–S–Sc at 5.01 Å (179°), all opposed. Only some starts reach its moments, and DFT often gives such a metal moments that the real one lacks, so this one's may not be real.", "This is the lowest state found from ten collinear starts. The list's distances and energies, per magnetic atom, are from rougher runs with fewer k-points, on the structure relaxed from parallel spins. With the full k-points, and relaxed only where that promised a gain, this state lies 1.3 meV per magnetic atom below parallel spins. Relaxing this order promised next to no gain, so its structure is the one to which the parallel start relaxed. The atoms that count as magnetic here are 2/3 of the Sc."]}}